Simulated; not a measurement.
{"formula": "LaCo4Ga8", "space_group": "I4/mmm", "property": "magnetic ordering temperature, exchange couplings and magnons", "method": {"name": "r²SCAN linear response, with a classical Monte Carlo", "program": "The DFT code and UppASD 6.0.2"}, "notes": ["The spins are turned slightly, with all the electrons free to relax, and the energy is mapped on E = −Σ J e·e over pairs of unit vectors, so a positive J favours parallel spins.", "The Curie–Weiss temperature is much rougher than an ordering temperature, and can have the wrong sign where couplings compete.", "A coupling's neighbours are the number of such pairs that an atom of its first site has, on average.", "The remaining notes are on the crystal's structure and ground state.", "r²SCAN puts the magnetic metals Cr, Fe and Co too low in energy beside many of their compounds, so one that has been made can seem unstable, most of all where that element is among its competing phases.", "r²SCAN can give a metal moments that are too large, or that the real one lacks, and can choose the wrong order."], "caution": "Some of these results are doubtful; see the notes after them.", "values": {"curie_temperature_K": 337, "mean_field_temperature_K": 655, "curie_weiss_temperature_K": 655, "model_keeps_the_order": true, "magnon_bandwidth_meV": 688, "spin_wave_stiffness_meV_Å2": 510, "exchange_stiffness_pJ_per_m": 5.9, "mean_spins_with_what_they_induce_μB": {"Co": 1.4}, "chief_couplings": [{"pair": "Co–Co", "distance_Å": 2.53, "neighbours": 2, "J_meV": 70.9}, {"pair": "Co–Co", "distance_Å": 4.38, "neighbours": 4, "J_meV": -8.4}, {"pair": "Co–Co", "distance_Å": 5.06, "neighbours": 8, "J_meV": 9.8}, {"pair": "Co–Co", "distance_Å": 5.06, "neighbours": 2, "J_meV": -2.7}, {"pair": "Co–Co", "distance_Å": 6.2, "neighbours": 2, "J_meV": -2.5}, {"pair": "Co–Co", "distance_Å": 6.2, "neighbours": 2, "J_meV": 1.4}, {"pair": "Co–Co", "distance_Å": 6.69, "neighbours": 16, "J_meV": {"from": -2.3, "to": 2.1}}, {"pair": "Co–Co", "distance_Å": 8.0, "neighbours": 4, "J_meV": -2.9}, {"pair": "Co–Co", "distance_Å": 8.0, "neighbours": 4, "J_meV": -1.0}]}, "structure": {"cell": {"a": 8.767, "c": 5.057}, "sites": [["La", "2a", 0, 0, 0], ["Co", "8f", 0.25, 0.25, 0.25], ["Ga", "8i", 0.3465, 0, 0], ["Ga", "8j", 0.2694, 0.5, 0]], "relaxed_in": "r²SCAN", "starting_structure": "a calculated one from the Alexandria database"}, "ground_state": {"method": "r²SCAN", "program": "dft", "energy_above_hull_meV_per_atom": 76, "magnetic_order": "ferromagnetic", "kind_of_order_is_decided_in_this_method": false}, "notes_on_the_results": {"notes": ["In this calculation it is a metal.", "All of one atom's couplings add up to: Co +169 meV. The model fades them out between 12 and 24 Å, and each sum is of the faded ones, though the chief couplings are given whole.", "In the model this order is stable against every small turn, so no spiral, canting or other order lies lower.", "Couplings that oppose this order cancel 39% of those that favour it. The Monte Carlo's figure is sensitive to errors in that share.", "The magnons are from linear spin-wave theory without anisotropy. Their stiffness is the geometric mean of three principal values that run from 370 to 990 meV Å². The higher magnons would be broadened by the electrons' spin flips.", "The response is on a k-mesh of 648 points, with a smearing of 0.1 eV.", "A metal's distant couplings converge slowly. In our test on 142 metals of up to 16 atoms, by the force theorem, a k-mesh 1.5 times as fine, with the couplings faded out by 36 Å, changed the mean-field temperature by a median 1%. It changed those stiffnesses and magnon speeds that we would give as values by a median 3%, and one in ten by over 14%, and it reversed the order's stability against small turns in 9 of the metals.", "The remaining notes are on the crystal's structure and ground state.", "The magnetic order is undecided, since the lowest states are too close to rank with confidence."]}, "run_times": {"this_property": ["r²SCAN single point (13 atoms, 81 k-points, spin-polarised, light settings): 20 s on 4 vCPUs (Intel Xeon).", "r²SCAN single point with exchange couplings (13 atoms, 648 k-points, spin-polarised): 8.8 min on 8 vCPUs (Intel Xeon).", "UppASD, classical Heisenberg Monte Carlo temperature scan with the model's ground state and spin waves (4 spins and 2,388 couplings per cell, supercells of some thousands of spins): 5.4 min on 4 vCPUs (AMD EPYC).", "Together these used 93 vCPU-minutes."]}}